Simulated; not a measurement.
{"formula": "Li3Tl3CaI8", "space_group": "R-3m", "property": "Bader charges", "method": {"name": "r²SCAN+rVV10, with Bader's analysis of the density", "program": "our DFT code", "known_error": "In our tests on over 100 crystals, our DFT code's and VASP's mean charges of an element differed by 0.01 e in the median, and by about 0.3 e at most, in perchlorates, where our DFT code's match a calculation with all the electrons."}, "notes": ["A Bader charge is not an oxidation state: in a salt it's usually smaller, and in an alloy it also counts how the atoms share the space.", "Our own script averages the atoms' charges, and gives any maximum of the density on a bond between two like atoms of a non-metal or metalloid to those atoms.", "The values leave out spin–orbit coupling.", "The remaining notes are on the crystal's structure and ground state.", "Without spin–orbit coupling, the gap in r²SCAN+rVV10 of a halide of Tl or Pb is typically about 10% too narrow.", "With spin–orbit coupling a gap in r²SCAN+rVV10 is usually too narrow, so it needn't be nearer the real one than the gap without."], "structure": {"cell": {"a": 8.807, "c": 23.994}, "sites": [["Li", "9d", 0.5, 0, 0.5], ["Tl", "9e", 0.5, 0, 0], ["Ca", "3b", 0, 0, 0.5], ["I", "6c", 0, 0, 0.2349], ["I", "18h", 0.1613, 0.8387, 0.0955]], "relaxed_in": "r²SCAN+rVV10", "starting_structure": "a calculated one from the Alexandria database"}, "values": {"mean_charges_e": {"Li": 0.91, "Tl": 0.59, "Ca": 1.52, "I": -0.75}, "mean_basin_volumes_Å3": {"Li": 4.3, "Tl": 33.1, "Ca": 14.6, "I": 50.3}}, "ground_state": {"method": "r²SCAN+rVV10", "program": "our DFT code", "energy_above_hull_meV_per_atom": 29, "magnetic_order": "none"}, "run_times": {"this_property": ["Our DFT code, r²SCAN+rVV10 single point with Bader charges (15 atoms, 108 k-points): 47 s on 16 vCPUs (Intel Xeon)."]}}